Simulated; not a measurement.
{"formula": "MnAu", "space_group": "P4/mmm", "property": "Bader charges", "method": {"name": "r²SCAN, with Bader's analysis of the density", "program": "our DFT code", "known_error": "In our tests on over 100 crystals, our DFT code's and VASP's mean charges of an element differed by 0.01 e in the median, and by about 0.3 e at most, in perchlorates, where our DFT code's match a calculation with all the electrons."}, "notes": ["A Bader charge is not an oxidation state: in a salt it's usually smaller, and in an alloy it also counts how the atoms share the space.", "Our own script averages the atoms' charges, and gives any maximum of the density on a bond between two like atoms of a non-metal or metalloid to those atoms.", "Electrons between the atoms, as in an electride, count as an atom's unless the density has a maximum there.", "The values leave out spin–orbit coupling.", "The remaining notes are on the crystal's structure and ground state.", "r²SCAN can give a metal moments that are too large, or that the real one lacks, and can choose the wrong order.", "r²SCAN's large moments on Mn made several metals' volumes over 5% too large in our tests."], "structure": {"cell": {"a": 3.283, "c": 3.052}, "sites": [["Mn", "1a", 0, 0, 0], ["Au", "1d", 0.5, 0.5, 0.5]], "relaxed_in": "r²SCAN", "starting_structure": "a calculated one from the Materials Project"}, "values": {"mean_charges_e": {"Mn": 0.97, "Au": -0.97}, "mean_basin_volumes_Å3": {"Mn": 11.3, "Au": 21.6}}, "ground_state": {"method": "r²SCAN", "program": "our DFT code", "energy_above_hull_meV_per_atom": 0, "magnetic_order": "antiferromagnetic"}, "notes_on_the_results": {"notes": ["The remaining notes are on the crystal's structure and ground state.", "The crystal's relaxation began in space group Pm-3m with 2 atoms in the primitive cell, and didn't keep that symmetry."]}, "run_times": {"this_property": ["Our DFT code, r²SCAN single point with Bader charges (4 atoms, 3,150 k-points, spin-polarised): 35 s on 4 vCPUs (AMD EPYC)."]}}